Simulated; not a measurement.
{"formula": "CeHIBr", "space_group": "P-3m1", "property": "effective masses", "method": {"name": "r²SCAN+rVV10 without spin–orbit coupling or phonons, as the bare bands' conductivity masses, averaged over each edge's carriers at 300 K", "program": "The DFT code and BoltzTraP2 26.3.1"}, "notes": ["A carrier's mass is the harmonic mean over directions.", "The distance to the next band is the least at one k-point, among the states within 0.1 eV of the edge.", "The masses are averaged over magnetic domains.", "A density-of-states mass is that of one band with both spins which would hold as many carriers.", "Spin–orbit coupling on its heavy atoms can change the masses markedly.", "The moments are held in their order, which a real crystal may have lost at 300 K. Another order, even of nearly the same energy, can halve or double a heavy mass.", "Values are capped at 50 mₑ. A heavier mass is only rough, and the interpolation's noise can make it far too light.", "The calculated cell is nearly 4 copies of a smaller one. That folds the bands, so the next band can be the same one, brought from another wavevector.", "The remaining notes are on the crystal's structure and ground state.", "r²SCAN leaves the 4f electron of trivalent Ce at the Fermi level, which can make an insulator a metal. A partly filled 4f shell has several states in r²SCAN, and a calculation can end in one that is up to 0.1 eV per atom above the lowest.", "r²SCAN+rVV10 can choose the wrong magnetic order, or give one to a crystal that really has none."], "caution": "Some of these results are doubtful; see the notes after them.", "structure": {"cell": {"a": 4.101, "c": 14.719}, "sites": [["Ce", "2c", 0, 0, 0.2336], ["H", "2d", "1/3", "2/3", 0.2361], ["I", "2d", "1/3", "2/3", 0.6171], ["Br", "2d", "1/3", "2/3", 0.8958]], "relaxed_in": "r²SCAN+rVV10", "starting_structure": "a calculated one from the Open Quantum Materials Database"}, "values": {"electron_mass_mₑ": "over 50", "electron_masses_by_direction_mₑ": {"in the ab plane": 38, "along c": "over 50"}, "electron_mass_within_layers_mₑ": 38, "electron_density_of_states_mass_mₑ": 21, "effective_density_of_conduction_states_at_300_K_per_cm3": 2.4e+21, "distance_to_the_next_conduction_band_of_its_spin_eV": 0.0, "distance_to_the_conduction_bottom_of_the_other_spin_eV": 0.78, "hole_mass_mₑ": "over 50", "hole_masses_by_direction_mₑ": {"in the ab plane": "over 50", "along c": "over 50"}, "hole_density_of_states_mass_mₑ": 22, "effective_density_of_valence_states_at_300_K_per_cm3": 2.5e+21, "distance_to_the_next_valence_band_of_its_spin_eV": 0.0, "distance_to_the_valence_top_of_the_other_spin_eV": 1.66}, "ground_state": {"method": "r²SCAN+rVV10", "program": "dft", "energy_above_hull_meV_per_atom": 0, "magnetic_order": "ferromagnetic", "kind_of_order_is_decided_in_this_method": false}, "notes_on_the_results": {"notes": ["Electrons: 37.5 mₑ in the ab plane and 840 along c, with a harmonic mean of 55. Within the layers the harmonic mean is 37.6. Their density-of-states mass, that of one band with both spins which would hold as many carriers as all their valleys do, is 20.7 mₑ. At the edge's own wavevector, the next band of its spin lies 0.01 eV higher. Among the states within 0.1 eV of the edge, that vertical distance falls to zero. The other spin's edge lies about 0.78 eV higher.", "Holes: 53 mₑ in the ab plane and 550 along c, with a harmonic mean of 76. Their density-of-states mass, that of one band with both spins which would hold as many carriers as all their valleys do, is 21.7 mₑ. Two bands of one spin meet at the edge, to within 5 meV. The other spin's edge lies about 1.66 eV lower.", "The gap of these bands, 0.91 eV, is well under HSE06's, 3.82, so their edges may be other states than the real ones, or have other shapes.", "The conduction band may be cerium's 4f, which r²SCAN misplaces.", "The interpolation failed our checks on a uniform k-mesh of 64 points, so these masses are from one of 448, with any finer points near the band edges.", "A check of the slopes at some points suggests that the interpolation makes the electrons about 12% too heavy.", "The remaining notes are on the crystal's structure and ground state.", "The magnetic order is undecided, since the lowest states are too close to rank with confidence.", "Beside the open 4f shell of trivalent Ce, the gap in r²SCAN+rVV10 usually opens at the 4f levels, and one of this size was typically a third of HSE06's in our tests."], "on_the_method": {"known_error": "We have no test on magnets or on bands as narrow as its electrons' and holes', whose masses depend strongly on the functional, and whose real carriers often hop as small polarons."}}, "run_times": {"this_property": ["r²SCAN+rVV10 single point with band energies, with its SCF unconverged, 55 runs (32 atoms, 72 k-points, spin-polarised): from 7.3 min (bands at 239 k-points) to 52 min (bands at 160 k-points) on 16 vCPUs, summing to 24 h.", "r²SCAN+rVV10 single point with band energies, 32 runs (32 atoms, 72 k-points, spin-polarised): from 30 min (bands at 160 k-points) to 70 min (bands at 283 k-points) on 32 vCPUs, summing to 24 h.", "BoltzTraP2, band interpolation and Boltzmann transport, 2 runs (32 atoms, 32 bands): 4 s (78 irreducible k-points) and 6 s (460 irreducible k-points) on 4 vCPUs.", "BoltzTraP2, band interpolation and Boltzmann transport (32 atoms, 32 bands, 2,387 irreducible k-points): 3.0 min on 32 vCPUs (AMD EPYC).", "Together these used 1142 vCPU-hours."]}}